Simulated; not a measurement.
{"formula": "BaCuSF", "space_group": "P4/nmm", "property": "relaxed structure and ground state", "method": {"name": "SCAN", "program": "VASP 6.6.1", "in_general": "The crystal is relaxed with density functional theory in VASP, a plane-wave PAW code, using SCAN, a meta-GGA functional, with spin. DFT starts from a learned potential's guess (PET-MAD or PET-OMat) where that lies near the starting structure, and from the starting structure too where the guess goes far. A few collinear magnetic orders are tried wherever a moment survives, and the relaxation keeps the starting symmetry unless such an order lowers it. All this is at 0 K, for perfectly ordered crystals, without zero-point energy, spin–orbit coupling, a Hubbard U or long-range dispersion forces. VASP gives the energies, forces and stresses, and our own optimiser moves the atoms and the cell, with the stress corrected for the finite cutoff."}, "structure": {"origin_choice": 2, "cell": {"a": 4.081, "c": 9.056}, "sites": [["Ba", "2c", 0.25, 0.25, 0.3208], ["Cu", "2a", 0.75, 0.25, 0], ["S", "2c", 0.25, 0.25, 0.8572], ["F", "2b", 0.75, 0.25, 0.5]], "relaxed_in": "SCAN", "starting_structure": "a calculated one from the Materials Project", "before_relaxation": {"space_group": "P4/nmm", "origin_choice": 2, "cell": {"a": 4.13, "c": 9.106}, "sites": [["Ba", "2c", 0.25, 0.25, 0.3199], ["Cu", "2a", 0.75, 0.25, 0], ["S", "2c", 0.25, 0.25, 0.8565], ["F", "2b", 0.75, 0.25, 0.5]]}}, "values": {"volume_Å3_per_atom": 18.86, "density_g_per_cm3": 5.55, "formation_energy_eV_per_atom": -2.287, "band_gap_eV": 1.84, "least_direct_gap_eV": 1.84, "magnetic_order": "none"}, "notes_on_the_results": {"notes": ["Relaxed BaCuSF: space group P4/nmm, 8 atoms in the primitive cell, 18.86 Å³ per atom, 5.55 g/cm³", "Neighbours: Ba has 4 F at 2.61 Å and 4 S at 3.31 Å [BaF₄S₄ square antiprism]. Cu has 4 S at 2.42 Å and 4 Cu at 2.89 Å [CuS₄ tetrahedron, angles 107 to 115°]. S has 4 Cu at 2.42 Å and 4 Ba at 3.31 Å. F has 4 Ba at 2.61 Å. The shortest Ba–Cu distance is 3.55 Å.", "Formation energy: −2.287 eV per atom, from bcc Ba (space group Im-3m), fcc Cu (space group Fm-3m), orthorhombic S₈ (space group Fddd) and F₂ molecules.", "Magnetism: no moments survive from a start with parallel spins.", "Band gap (SCAN): 1.84 eV, direct, at Γ."]}, "run_times": {"this_calculation": ["VASP, SCAN single point, 2 runs (8 atoms): 3.0 min (32 k-points, spin-polarised, light settings) and 5.2 min (128 k-points) on 4 vCPUs (AMD EPYC).", "The learned potential PET-OMat, finite-difference Hessian to precondition DFT's relaxation (8 atoms): 10 s on 4 vCPUs (AMD EPYC).", "VASP, SCAN relaxation (8 atoms, 32 k-points, 3 steps): 2.8 min on 16 vCPUs (AMD EPYC).", "VASP, SCAN single point with band energies (8 atoms, 64 k-points, bands at 66 k-points): 8.3 min on 4 vCPUs (AMD EPYC).", "Together these used 1.9 vCPU-hours."]}}